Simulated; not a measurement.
{"material": "amorphous SiO₂/largely crystalline HfO₂ with an oxide layer of Lu, at 3.6×10¹⁴ cations/cm²", "family": "thinner and thicker dipole layers between amorphous silica and largely crystalline hafnia", "design": {"dopant": "Lu", "codopant": null, "share": 50, "cations": 4}, "added_cations_1e14_per_cm2": {"Lu": 3.63}, "method": "Learned potentials made this structure. NEP89 quenched the two films, and PET-MAD relaxed them, and then, with every mass set to 25 u, melted the middle of the stack at 5000 K, held it at 3200 K for 4.5 ps, cooled it to 1400 K in 9 ps and then to 100 K, and relaxed it. r²SCAN at 500 eV (PAW, Γ point, dipole correction) then relaxed it for up to 12 steps, towards 0.12 eV/Å. Atoms tagged 0 stayed where the potentials put them, and those tagged 2 moved as one body. The undoped stacks' and crystalline oxides' values were calculated beforehand in the DFT code, with the same PAW files. A threshold shift is the vacuum step of a blank, which is the same stack with a layer of HfO₂, less this stack's. The blank's layer has as many cations as this one. What HSE06 adds to the blank is taken from a blank with eight. No cell was tested for whether bonds still join the silica to the hafnia.", "check_against_measurements": "At this dose the method failed its check. With La, Al and Y, mean shifts from the blank were 0.165 V off, where predicting no shift gives 0.166, though the three came out in the measured order. From the stack with no layer, which wasn't the check's zero, they were 0.05 V off. The measured values were interpolated or scaled from other doses, and the other elements and quantities are unchecked at this one. No measured shift was compared for Lu.", "limits": "There is no silicon channel, gate metal or fixed charge, and the layer was put at the interface by hand. The potentials have no explicit long-range electrostatics. PET-MAD's energies favour large dipoles more than r²SCAN's do, so it probably exaggerates differences between layers. The slab's free faces can set its gap. The melt's height is fixed by an assumed volume for each oxide, which the added thickness mostly repeats.", "note": "This is one small glass. Its step scatters from glass to glass by 0.6 to 1.2 V, depending on the layer, so only the mean of many is a prediction. A state's shares are as the DFT code divides it among the atoms, and another division would give other shares.", "zero_of_the_shifts": "The blank only adds HfO₂ to HfO₂, which should shift nothing, yet its vacuum step lies 0.21 ± 0.05 V from that of the stack with no layer, for an unknown cause. So the zero of these shifts is unsure by about that much, and those from the blank were mostly more negative than the measured ones. This layer's mean shift is negative from the blank and positive from the stack with no layer, so the calculation doesn't show which way it moves a threshold.", "threshold_shift_of_all_cells_V": {"mean": -0.047, "standard_error": 0.087, "cells": 128, "mean_from_the_stack_with_no_layer": 0.166}, "r2SCAN": {"vacuum_step_hafnia_less_silica_eV": -2.397, "slab_gap_eV": 2.943, "highest_filled_state_shares": {"O": 0.89, "Si": 0.01, "Hf": 0.02, "Lu": 0.08}, "lowest_empty_state_shares": {"O": 0.43, "Si": 0.0, "Hf": 0.57, "Lu": 0.0}, "threshold_shift_V": 1.146, "largest_force_left_eV_per_angstrom": 0.118, "dopants": {"Lu": {"effective_coordination_number": 4.82, "oxygen_bond_angstrom": 2.165, "share_of_its_oxygens_on_Si": 0.22, "share_of_its_oxygens_on_Hf": 0.78}}, "Si_O_Si_bridges": 44, "oxygens_on_one_Si": 7, "O_O_bonds": 0}, "structure_from_the_learned_potentials": {"cell_angstrom": [10.5, 10.5, 28.0], "elements": "O O Si O O O O O O Si Si Si Si O O Si O Si O O O Si Si O O Si O O Si O O O O Si O Si Si O O Si O O O O O O O O Si O O O Si O O O O Si Si Si Si O Si Si O O O O O Si O O Hf O O Hf O Hf Hf O O O Hf Hf O O Hf O Hf O Hf O O O Hf O Hf O O O O O Hf O O O O O O O O O O O O O O O O Hf O O Hf Hf O O O Hf O O Hf Hf O O O Hf O O Hf Hf O Hf Hf Hf O O O O Lu Lu O Lu O Lu", "tags": "1100100101001000111011101110101010011110011010010110010101100001001110102121212121212111222222121111122122221112111121111112112222112222122121221111111111", "positions_angstrom": [[10.133, 2.597, 12.938], [4.263, 8.431, 9.901], [0.344, 5.976, 6.234], [9.718, 9.804, 5.423], [2.906, 4.667, 9.376], [4.152, 6.838, 7.921], [7.251, 0.693, 5.307], [9.216, 4.557, 11.404], [0.529, 8.757, 7.542], [7.141, 0.008, 11.384], [0.458, 9.596, 8.914], [3.5, 6.407, 6.494], [6.215, 5.121, 14.117], [6.832, 5.11, 6.784], [0.654, 3.058, 7.966], [5.507, 4.121, 6.653], [7.023, 10.446, 9.762], [9.506, 8.63, 11.325], [8.239, 5.589, 9.22], [6.113, 8.684, 7.927], [2.185, 2.197, 9.847], [4.456, 4.097, 9.549], [9.377, 5.804, 10.38], [4.323, 5.068, 6.037], [3.759, 0.366, 10.37], [3.138, 9.412, 10.542], [0.513, 5.898, 9.962], [5.189, 3.599, 8.161], [0.759, 2.07, 9.207], [5.562, 2.706, 5.781], [4.899, 9.032, 14.123], [8.28, 10.356, 7.51], [7.408, 1.404, 12.095], [6.818, 10.139, 8.194], [4.544, 0.043, 5.391], [3.302, 1.809, 10.948], [1.906, 5.213, 10.554], [5.736, 9.899, 11.91], [9.693, 9.197, 9.801], [5.759, 1.071, 5.944], [3.595, 9.379, 7.541], [4.941, 8.14, 16.764], [4.484, 2.871, 10.606], [9.48, 6.137, 7.164], [1.294, 4.079, 11.546], [8.721, 3.647, 7.514], [3.735, 7.748, 5.532], [1.745, 9.186, 9.822], [0.486, 8.895, 5.907], [10.131, 2.368, 10.314], [8.95, 7.115, 11.18], [1.92, 6.02, 6.712], [4.563, 8.34, 8.345], [5.05, 4.996, 13.03], [1.916, 9.595, 5.463], [5.22, 5.298, 10.374], [0.292, 7.362, 5.338], [4.806, 8.791, 12.557], [4.585, 5.922, 11.734], [8.717, 0.44, 6.039], [3.476, 9.358, 5.913], [0.119, 4.393, 5.756], [10.071, 3.192, 6.75], [10.313, 3.378, 11.572], [9.642, 1.796, 6.037], [0.574, 0.648, 8.538], [3.218, 8.98, 12.127], [2.78, 1.746, 12.434], [2.956, 6.045, 11.531], [8.234, 5.179, 7.651], [8.302, 9.499, 11.951], [5.866, 0.78, 7.54], [6.632, 5.862, 21.166], [1.493, 5.71, 16.87], [4.883, 6.976, 20.875], [6.772, 1.466, 17.295], [6.63, 4.489, 22.638], [5.99, 9.516, 15.59], [1.384, 3.198, 22.266], [1.536, 10.155, 14.463], [3.133, 4.49, 22.637], [5.169, 2.654, 17.57], [8.383, 8.449, 22.262], [3.211, 1.6, 17.34], [1.385, 9.704, 20.68], [1.58, 8.38, 16.775], [6.491, 6.689, 17.13], [10.254, 5.753, 19.081], [3.131, 5.862, 21.164], [3.132, 9.739, 22.638], [10.133, 0.616, 21.162], [10.132, 4.492, 22.639], [3.133, 2.048, 22.693], [6.633, 7.298, 22.691], [1.528, 9.332, 18.509], [1.384, 4.453, 20.682], [1.324, 8.373, 13.885], [7.523, 8.628, 16.61], [8.704, 0.424, 17.754], [3.195, 8.185, 18.675], [8.105, 2.869, 17.201], [8.381, 4.454, 20.683], [8.383, 3.198, 22.266], [10.068, 8.603, 18.507], [10.133, 2.05, 22.69], [3.132, 7.298, 22.689], [4.883, 1.727, 20.876], [10.133, 7.301, 22.69], [8.382, 6.053, 17.059], [6.946, 0.808, 15.392], [9.881, 1.621, 15.166], [8.381, 9.703, 20.678], [2.32, 2.255, 15.795], [10.297, 7.596, 14.772], [3.262, 0.25, 19.023], [2.834, 7.178, 14.668], [8.382, 6.978, 20.875], [2.883, 3.166, 18.508], [4.687, 5.564, 16.944], [4.817, 9.302, 18.611], [3.14, 5.624, 19.108], [6.496, 8.025, 18.861], [10.065, 1.686, 17.042], [6.632, 0.613, 21.166], [1.192, 0.633, 17.678], [6.546, 0.247, 18.994], [10.132, 9.742, 22.632], [1.384, 8.449, 22.262], [4.882, 9.7, 20.681], [1.384, 1.73, 20.875], [8.158, 9.188, 18.564], [1.392, 4.637, 18.548], [4.884, 4.451, 20.68], [6.633, 2.048, 22.692], [6.633, 9.74, 22.637], [4.883, 8.446, 22.264], [10.472, 3.285, 18.149], [8.382, 1.729, 20.874], [3.132, 0.613, 21.166], [4.657, 4.381, 18.552], [1.382, 6.978, 20.874], [3.087, 7.002, 16.543], [10.132, 5.864, 21.166], [4.884, 3.197, 22.264], [0.36, 8.659, 12.15], [6.39, 6.39, 15.018], [5.28, 7.313, 12.132], [4.877, 0.141, 16.914], [8.586, 4.505, 18.463], [8.196, 2.103, 13.856], [6.518, 5.309, 18.848], [10.253, 7.1, 16.71], [7.14, 3.882, 14.276], [1.4, 1.615, 14.004]]}, "structure_after_r2SCAN": {"cell_angstrom": [10.5, 10.5, 28.0], "elements": "O O Si O O O O O O Si Si Si Si O O Si O Si O O O Si Si O O Si O O Si O O O O Si O Si Si O O Si O O O O O O O O Si O O O Si O O O O Si Si Si Si O Si Si O O O O O Si O O Hf O O Hf O Hf Hf O O O Hf Hf O O Hf O Hf O Hf O O O Hf O Hf O O O O O Hf O O O O O O O O O O O O O O O O Hf O O Hf Hf O O O Hf O O Hf Hf O O O Hf O O Hf Hf O Hf Hf Hf O O O O Lu Lu O Lu O Lu", "tags": "1100100101001000111011101110101010011110011010010110010101100001001110102121212121212111222222121111122122221112111121111112112222112222122121221111111111", "positions_angstrom": [[10.04, 2.543, 12.964], [4.256, 8.434, 9.904], [0.344, 5.976, 6.234], [9.718, 9.804, 5.423], [2.862, 4.631, 9.407], [4.152, 6.838, 7.921], [7.251, 0.693, 5.307], [9.159, 4.548, 11.447], [0.529, 8.757, 7.542], [7.106, -0.023, 11.397], [0.458, 9.596, 8.914], [3.5, 6.407, 6.494], [6.079, 5.024, 14.204], [6.832, 5.11, 6.784], [0.654, 3.058, 7.966], [5.507, 4.121, 6.653], [6.996, 10.442, 9.773], [9.474, 8.604, 11.304], [8.221, 5.559, 9.222], [6.113, 8.684, 7.927], [2.128, 2.159, 9.912], [4.424, 4.067, 9.555], [9.325, 5.782, 10.404], [4.323, 5.068, 6.037], [3.737, 0.354, 10.482], [3.127, 9.39, 10.574], [0.463, 5.87, 10.001], [5.189, 3.599, 8.161], [0.725, 2.07, 9.215], [5.562, 2.706, 5.781], [4.864, 8.964, 14.175], [8.28, 10.356, 7.51], [7.294, 1.364, 12.163], [6.818, 10.139, 8.194], [4.544, 0.043, 5.391], [3.25, 1.8, 11.014], [1.85, 5.167, 10.583], [5.747, 9.783, 11.936], [9.691, 9.182, 9.794], [5.759, 1.071, 5.944], [3.595, 9.379, 7.541], [4.772, 8.099, 16.888], [4.431, 2.85, 10.625], [9.48, 6.137, 7.164], [1.222, 4.045, 11.583], [8.721, 3.647, 7.514], [3.735, 7.748, 5.532], [1.735, 9.191, 9.844], [0.486, 8.895, 5.907], [10.08, 2.373, 10.31], [8.863, 7.112, 11.158], [1.92, 6.02, 6.712], [4.563, 8.34, 8.345], [4.955, 4.928, 13.078], [1.916, 9.595, 5.463], [5.166, 5.266, 10.408], [0.292, 7.362, 5.338], [4.779, 8.725, 12.599], [4.516, 5.861, 11.768], [8.717, 0.44, 6.039], [3.476, 9.358, 5.913], [0.119, 4.393, 5.756], [10.071, 3.192, 6.75], [10.237, 3.348, 11.601], [9.642, 1.796, 6.037], [0.574, 0.648, 8.538], [3.196, 8.918, 12.156], [2.722, 1.765, 12.507], [2.89, 6.0, 11.576], [8.234, 5.179, 7.651], [8.33, 9.538, 11.948], [5.866, 0.78, 7.54], [6.45, 5.735, 21.348], [1.319, 5.708, 17.041], [4.701, 6.848, 21.057], [6.608, 1.39, 17.455], [6.448, 4.362, 22.82], [5.829, 9.474, 15.714], [1.202, 3.071, 22.448], [1.42, 10.095, 14.466], [2.952, 4.362, 22.819], [5.018, 2.582, 17.792], [8.201, 8.322, 22.444], [3.065, 1.535, 17.496], [1.204, 9.577, 20.861], [1.434, 8.377, 16.912], [6.311, 6.624, 17.284], [10.071, 5.662, 19.284], [2.95, 5.735, 21.346], [2.95, 9.612, 22.82], [9.951, 0.488, 21.344], [9.951, 4.365, 22.821], [2.951, 1.921, 22.875], [6.451, 7.171, 22.873], [1.356, 9.286, 18.656], [1.202, 4.326, 20.864], [1.234, 8.305, 13.904], [7.345, 8.597, 16.769], [8.537, 0.373, 17.944], [3.022, 8.121, 18.839], [7.929, 2.801, 17.358], [8.199, 4.326, 20.865], [8.201, 3.071, 22.448], [9.899, 8.548, 18.645], [9.951, 1.923, 22.872], [2.95, 7.171, 22.871], [4.701, 1.6, 21.058], [9.951, 7.174, 22.872], [8.222, 6.04, 17.235], [6.804, 0.759, 15.553], [9.798, 1.599, 15.286], [8.199, 9.576, 20.86], [2.31, 2.148, 15.88], [10.217, 7.544, 14.835], [3.084, 0.17, 19.198], [2.712, 7.141, 14.794], [8.2, 6.851, 21.056], [2.695, 3.129, 18.611], [4.49, 5.529, 17.145], [4.643, 9.228, 18.768], [2.962, 5.544, 19.31], [6.311, 7.954, 19.012], [9.881, 1.632, 17.17], [6.45, 0.486, 21.348], [1.02, 0.61, 17.842], [6.374, 0.159, 19.171], [9.95, 9.614, 22.814], [1.202, 8.322, 22.444], [4.7, 9.573, 20.863], [1.202, 1.603, 21.057], [7.986, 9.119, 18.717], [1.217, 4.603, 18.708], [4.702, 4.324, 20.862], [6.452, 1.921, 22.874], [6.451, 9.612, 22.819], [4.701, 8.319, 22.446], [10.32, 3.272, 18.189], [8.2, 1.602, 21.056], [2.95, 0.486, 21.348], [4.48, 4.316, 18.724], [1.2, 6.851, 21.056], [2.924, 6.981, 16.664], [9.95, 5.737, 21.348], [4.702, 3.07, 22.446], [0.32, 8.545, 12.154], [6.195, 6.238, 15.187], [5.228, 7.233, 12.198], [4.717, 0.088, 17.071], [8.412, 4.452, 18.611], [8.108, 2.029, 13.93], [6.343, 5.243, 19.023], [10.103, 7.094, 16.782], [7.025, 3.799, 14.348], [1.322, 1.587, 14.083]]}, "run_times": ["melt and quench of 2 cells with the learned potential PET-MAD, 64 runs (154 atoms): 1,735 to 4,875 s each on 4 vCPUs (AMD EPYC, Intel Xeon).", "r²SCAN relaxation, 128 runs (154 atoms): 93 to 988 s each on 16 vCPUs (AMD EPYC, Intel Xeon).", "HSE06 single point, 4 runs (154 atoms): 385 to 633 s each on 16 vCPUs (AMD EPYC, Intel Xeon)."]}